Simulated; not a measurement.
{"formula": "LaScTcO6", "space_group": "C2", "property": "effective masses", "method": {"name": "r²SCAN without spin–orbit coupling or phonons, as the bare bands' conductivity masses, averaged over each edge's carriers at 300 K", "program": "The DFT code and BoltzTraP2 26.3.1"}, "notes": ["A carrier's mass is the harmonic mean over directions.", "The distance to the next band is the least at one k-point, among the states within 0.1 eV of the edge.", "A density-of-states mass is that of one band with both spins which would hold as many carriers.", "The moments are held in their order, which a real crystal may have lost at 300 K. Another order, even of nearly the same energy, can halve or double a heavy mass.", "Coordinates of k are in the reciprocal axes of the conventional cell.", "The remaining notes are on the crystal's structure and ground state.", "r²SCAN can choose the wrong magnetic order, or give one to a crystal that really has none."], "caution": "Some of these results are doubtful; see the notes after them.", "values": {"electron_mass_mₑ": 6.0, "electron_masses_by_direction_mₑ": {"at 7° from the normal to the ab plane": 3.9, "at 7° from a": 5.9, "along b": 14}, "electron_density_of_states_mass_mₑ": 6.7, "effective_density_of_conduction_states_at_300_K_per_cm3": 4.3e+20, "conduction_bottom_at": "near k = (0, 0.61, 0)", "distance_to_the_next_conduction_band_of_its_spin_eV": 0.04, "distance_to_the_conduction_bottom_of_the_other_spin_eV": 0.38, "hole_mass_mₑ": 12, "hole_masses_by_direction_mₑ": {"at 13° from [10−1]": 7.8, "along b": 15, "at 28° from [101]": 18}, "hole_density_of_states_mass_mₑ": 10, "effective_density_of_valence_states_at_300_K_per_cm3": 8e+20, "valence_top_at": "zone-boundary point k = (0.5, 0.5, 0)", "distance_to_the_next_valence_band_of_its_spin_eV": 0.03, "distance_to_the_valence_top_of_the_other_spin_eV": 1.57}, "structure": {"cell": {"a": 11.208, "b": 8.887, "c": 5.362, "beta": 115.71}, "sites": [["La", "2a", 0, 0, 0], ["La", "2b", 0, 0.3614, 0.5], ["Sc", "4c", 0.2341, 0.5888, 0.1779], ["Tc", "4c", 0.2341, 0.7577, 0.68], ["O", "4c", 0.1356, 0.2099, 0.922], ["O", "4c", 0.1365, 0.7616, 0.3138], ["O", "4c", 0.1403, 0.1324, 0.4087], ["O", "4c", 0.1421, 0.5926, 0.7521], ["O", "4c", 0.1436, 0.4163, 0.2781], ["O", "4c", 0.1489, 0.8977, 0.8068]], "relaxed_in": "r²SCAN", "starting_structure": "a calculated one from the Alexandria database"}, "ground_state": {"method": "r²SCAN", "program": "dft", "energy_above_hull_meV_per_atom": 68, "magnetic_order": "ferromagnetic"}, "notes_on_the_results": {"notes": ["HSE06 puts the conduction bottom at zone-boundary point k = (1, 0, 0), so the electrons' masses may differ from these.", "HSE06 puts the valence top near k = (0.05, 0, −0.25), so the holes' masses may differ from these.", "The gap of these bands, 0.32 eV, is well under HSE06's, 1.64, but HSE06 can overstate the gaps of such compounds, so either may be the nearer.", "The real crystal may be a metal, without these band edges.", "The remaining notes are on the crystal's structure and ground state.", "The crystal's relaxation began in space group P312 with 9 atoms in the primitive cell, and didn't keep that symmetry.", "Without a U, the gap in r²SCAN of a compound with moments on an open d shell can be several times too narrow."], "on_the_method": {"known_error": "We have no test on magnets or on bands as narrow as its electrons' and holes', whose masses depend strongly on the functional, and whose real carriers often hop as small polarons."}}, "run_times": {"this_property": ["r²SCAN single point with band energies, 6 runs (18 atoms, 175 k-points, spin-polarised): from 25 s (bands at 9 k-points) to 1.9 min (bands at 320 k-points) on 16 vCPUs (Intel Xeon), summing to 6.2 min.", "BoltzTraP2, band interpolation and Boltzmann transport (18 atoms, 7 bands, 340 irreducible k-points): 8 s on 4 vCPUs (AMD EPYC).", "Together these used 1.7 vCPU-hours."]}}